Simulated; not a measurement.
{"series": "Guests making the same hops into vacancies of amorphous Ta₄N, in which only the guest changes", "guest": "Sb", "host": "amorphous Ta₄N", "what": "One Sb atom on a site of Ta, hopping into a vacancy of that site's element beside it. A real glass needn't diffuse by vacancies, which can close up, above all when it's warm.", "method": "Plane-wave PAW DFT in our DFT code, in neutral cells at the host's own lattice, with a Gaussian smearing of 0.1 eV and no vibrational terms. r²SCAN relaxed the atoms to about 0.025 eV/Å, and ran climbing-image elastic bands to 0.06, at the one k-point (¼, ¼, ¼) and without the program's default test that a top has only one unstable direction. Its energies are single points with a search for lower electronic states, on a shifted 2×2×2 mesh, with a smooth cutoff centred on 510 eV, and are extrapolated to no smearing. PBEsol and RPBE have the same structures, scaled to the host's volume in that functional, with no relaxation or search of their own, so a very low barrier can come out negative. They start from r²SCAN's state, or for a foreign guest from V to Ni afresh, with a moment on it.", "search": "The learned potential PET-MAD-S 1.6 tried 24 random vacancies, each with up to three of its nearest like atoms. 21 stayed open at both ends of a hop with a barrier, and each took its easiest such hop. r²SCAN ran 12 of them for the host's own atom, and these are among those that it confirmed. So they aren't a fair sample of all its sites, and probably favour that atom over a guest. A guest starts from that atom's band. The potential also relaxed three bowed paths for it, and r²SCAN ran the lowest that went another way, if that was about as low. Other neighbours' hops, and the vacancy's way back round the guest, weren't tried.", "definitions": "The substitution energy is that of exchanging a host atom for the guest, with both elements as reservoirs. It and the binding count from any lower state to which the host relaxed once its atom was put back (host_settled_by_eV). A vacancy's formation energy is against its own element too. The binding is positive where the guest makes the vacancy cheaper to form. The barrier is the path's top over its start. The activation over the host's own atom is the guest's barrier, less that atom's on the same hop and less the binding. An element's reference is its crystal, relaxed in each functional: rhombohedral Sb; body-centred cubic Ta. A rate is (kT/h) exp(−barrier/kT), with that prefactor assumed, for a guest that is already at the start. It ignores the hop back, and so is no rate of diffusion. Neighbours lie within 0.45 Å of the sum of the two covalent radii. Charges and volumes are Bader's, and are null where the program warned of unstable basins at or beside the guest, and for Be, whose charges proved erratic. Moments are Hirshfeld's, and in a host that is otherwise no magnet a small one on the cell alone may be an artefact. atoms_near lists those within 3.6 Å of the guest, by their x, y and z from it in Å. band is at the one k-point, and gives each image's distance of the guest from its start in Å, and its energy in eV. Of the other bands, an unfinished one was usually stopped as too high, so its top is no saddle, and one to no well ends under 0.05 eV below its top. band's_warnings are the program's own codes. estimated_change_at_a_relaxed_volume_eV comes from the pressures and the bulk modulus, and isn't included in any value.", "lab_check": "This sort of host hasn't been checked. In metallic glasses, changes between guests in the main method's mean activation over the host's own atom missed those in measured activation energies of diffusion by 105% of their size.", "known_errors": "Sites differ, and one guest's barriers in one host scatter by a median 60% of their mean. A missed path leaves a barrier too high. Twice as many bowed paths from another seed moved 48 barriers by a mean of 0.000 eV (0.0% of their mean size). Going from the one k-point to the mesh moved 1309 barriers of voids and vacancies by a mean of 0.05 eV (5% of their mean size), and a 3×3×3 mesh then moved 16 voids' barriers by a mean of 0.02 eV (1% of their mean size). VASP's r²SCAN, on the same structures, differed from 23 barriers by a mean of 0.005 eV (0.5% of their mean size). The test of a top's order left 13 voids' barriers unchanged, 12 of them in metallic glasses. Three more, in trial cells of nitrides, gave no comparison, as the repeat found a lower start. No larger cell was tried.", "the_host": {"cells": "3 periodic cells with no surface, chosen from four or five for a low energy and no strong Bragg peak, though so small a cell can be partly ordered or demixed. Learned potentials quenched them from the melt (NEP89, under 1 GPa, at about 200 K/ps; PET-MAD-S 1.6 at about 300 K/ps), with springs to keep hot anions from pairing. The learned PET-MAD-S 1.6 annealed each briefly and kept whichever of 650 or more local disturbances, swaps of unlike atoms among them, lowered it, and r²SCAN relaxed it to about zero stress. Such a glass can still settle further, and a deposited film can be more porous, less pure or crystalline.", "atoms_in_a_cell": {"N": 20, "Ta": 80}, "in_r²SCAN_without_spin": {"density_g_cm3": 15.5, "one_cell's_rough_bulk_modulus_GPa": 220, "states_at_the_Fermi_level_per_eV_and_atom": 0.56, "mean_Bader_charges_e": {"N": -1.79, "Ta": 0.45}}}, "over_the_hops": {"on_Ta_sites": {"substitution_energy_eV": {"count": 4, "mean": {"r²SCAN": 1.4, "PBEsol": 1.3, "RPBE": 1.4}, "r²SCAN's_range": [0.55, 2.82], "r²SCAN's_standard_error": 0.49, "methods'_agreement_beyond_0.05_eV": {"on_each_member's_sign": {"agree": 4, "disagree": 0}, "on_each_pair's_order": {"agree": 5, "disagree": 0, "too_close_to_tell": 1}}}, "binding_to_the_vacancy_eV": {"count": 2, "mean": {"r²SCAN": 0.28, "PBEsol": 0.23, "RPBE": 0.29}, "r²SCAN's_range": [-0.58, 1.15], "r²SCAN's_standard_error": 0.87, "methods'_agreement_beyond_0.05_eV": {"on_each_member's_sign": {"agree": 2, "disagree": 0}, "on_each_pair's_order": {"agree": 1, "disagree": 0}}}, "barrier_eV": {"count": 2, "mean": {"PBEsol": 1.39, "RPBE": 1.39}, "r²SCAN's_range": [0.12], "r²SCAN's_standard_error": 1.38, "methods'_agreement_beyond_0.05_eV": {"on_each_member's_sign": {"agree": 2, "disagree": 0}, "on_each_pair's_order": {"agree": 1, "disagree": 0}}}, "activation_over_the_host's_own_atom_eV": {"count": 2, "mean": {"RPBE": 0.09}, "r²SCAN's_range": [-1.6], "r²SCAN's_standard_error": 1.75, "methods'_agreement_beyond_0.05_eV": {"on_each_member's_sign": {"agree": 2, "disagree": 0}, "on_each_pair's_order": {"agree": 1, "disagree": 0}}}}}, "hops": [{"hop": 1, "cell": 1, "between_sites_of": "Ta", "barrier_eV": {"PBEsol": 2.6, "RPBE": 2.64}, "end_over_start_eV": {"r²SCAN": 0.92, "PBEsol": 0.73, "RPBE": 0.84}, "substitution_energy_eV": {"r²SCAN": 1.18, "PBEsol": 1.04, "RPBE": 1.17}, "binding_to_the_vacancy_eV": {"r²SCAN": -0.58, "PBEsol": -0.62, "RPBE": -0.5}, "activation_over_the_host's_own_atom_eV": {"PBEsol": 1.75, "RPBE": 1.63}, "barrier_of_the_host's_own_atom_eV": {"r²SCAN": 1.56, "PBEsol": 1.47, "RPBE": 1.51}, "vacancy's_formation_energy_with_no_guest_eV": {"r²SCAN": 3.41, "PBEsol": 3.53, "RPBE": 2.99}, "log10_of_the_hop's_rate_per_s": {"100 °C": {"r²SCAN": -25.9, "PBEsol": -22.2, "RPBE": -22.7, "spread": 3.7}, "400 °C": {"r²SCAN": -8.3, "PBEsol": -6.3, "RPBE": -6.6, "spread": 2.0}}, "in_r²SCAN": {"with_no_vacancy": {"distance_from_the_site_Å": 0.6, "neighbours": {"Ta": {"count": 10, "shortest_Å": 2.72, "mean_Å": 3.03}}, "charge_e": -0.83, "volume_Å³": 23.6, "moment_μB": 0.0}, "at_the_start": {"neighbours": {"Ta": {"count": 10, "shortest_Å": 2.75, "mean_Å": 3.06}}, "charge_e": -0.75, "volume_Å³": 24.4, "moment_μB": 0.0, "atoms_near": "Ta 1.84 -2.04 -0.11; N -2.20 1.16 -1.20; Ta 1.06 2.57 0.18; Ta -0.73 1.50 2.23; Ta -0.23 -1.74 2.22; Ta 2.55 0.77 -1.33; N -0.52 -0.81 -2.89; Ta 2.51 0.25 1.71; Ta -3.16 0.45 0.52; Ta -1.75 -2.83 0.26; Ta -1.65 2.90 -0.19; Ta -2.50 -0.47 -2.44; N 3.48 -0.64 -0.03"}, "at_the_top": {"neighbours": {"N": {"count": 2, "shortest_Å": 2.11, "mean_Å": 2.25}, "Ta": {"count": 7, "shortest_Å": 2.67, "mean_Å": 3.13}}, "charge_e": 0.46, "volume_Å³": 21.6, "moment_μB": 0.0, "atoms_near": "N -2.10 -0.05 0.19; N -0.50 -1.78 -1.51; Ta 1.29 1.59 1.72; N 1.83 -0.01 -1.97; Ta 2.78 -0.26 -0.01; Ta -1.68 1.93 1.39; Ta -2.57 -1.63 -1.16; Ta 1.62 -2.18 -1.85; Ta 0.23 3.40 -0.76; Ta -0.50 0.36 3.47; N 0.07 3.27 1.34; Ta 2.31 2.09 -1.73"}, "moving_most_across_the_top": "the guest", "at_the_end": {"neighbours": {"N": {"count": 1, "shortest_Å": 2.52, "mean_Å": 2.52}, "Ta": {"count": 10, "shortest_Å": 2.8, "mean_Å": 3.05}}, "charge_e": -0.44, "volume_Å³": 22.9, "moment_μB": 0.0}, "jump_Å": 3.5, "neighbours_left_behind": 7, "other_atoms_that_moved_over_1_Å": [], "band": [[0.0, 0.0], [0.3, 0.35], [1.0, 1.78], [1.7, 2.97], [2.5, 2.22], [3.0, 1.43], [3.5, 0.91]], "moved_with_spin": false, "rise_in_the_cell's_pressure_from_start_to_top_GPa": 0.01, "estimated_change_at_a_relaxed_volume_eV": {"barrier": 0.0}}}, {"hop": 2, "cell": 1, "between_sites_of": "Ta", "no_barrier": "From both sites the guest relaxed to within 1 Å of one place, so it makes no hop between them.", "no_binding": "The guest's places with and without the vacancy are 1.3 Å apart, so the difference between two sites might count as binding.", "doubts": ["At the start, the guest lies over 1 Å from its place in the hop of the host's own atom."], "substitution_energy_eV": {"r²SCAN": 1.07, "PBEsol": 1.06, "RPBE": 1.11}, "barrier_of_the_host's_own_atom_eV": {"r²SCAN": 0.37, "PBEsol": 0.37, "RPBE": 0.33}, "vacancy's_formation_energy_with_no_guest_eV": {"r²SCAN": 1.6, "PBEsol": 1.64, "RPBE": 1.47}, "in_r²SCAN": {"with_no_vacancy": {"distance_from_the_site_Å": 0.8, "neighbours": {"Ta": {"count": 10, "shortest_Å": 2.64, "mean_Å": 3.02}}, "charge_e": -0.8, "volume_Å³": 23.3, "moment_μB": 0.0}, "at_the_start": {"neighbours": {"Ta": {"count": 8, "shortest_Å": 2.83, "mean_Å": 2.99}}, "charge_e": -0.79, "volume_Å³": 25.5, "moment_μB": 0.0, "atoms_near": "Ta 2.54 1.09 0.60; Ta 1.47 -1.30 2.04; Ta -0.66 -2.71 0.65; Ta 2.31 -1.25 -1.26; Ta 0.29 1.39 2.57; N -2.39 0.60 -1.60; Ta -2.48 -1.37 -1.00; Ta 0.34 3.05 0.13; N 0.03 2.60 -2.06; Ta -0.39 -2.17 -2.73; Ta 1.93 1.90 -2.37"}}}, {"hop": 3, "cell": 2, "between_sites_of": "Ta", "doubts": ["Some of these results are doubtful; see the notes after them."], "barrier_eV": {"r²SCAN": 0.12, "PBEsol": 0.18}, "end_over_start_eV": {"r²SCAN": -0.89, "PBEsol": -0.84, "RPBE": -0.75}, "substitution_energy_eV": {"r²SCAN": 0.55, "PBEsol": 0.56, "RPBE": 0.64}, "binding_to_the_vacancy_eV": {"r²SCAN": 1.15, "PBEsol": 1.07, "RPBE": 1.07}, "activation_over_the_host's_own_atom_eV": {"r²SCAN": -1.6, "PBEsol": -1.46, "RPBE": -1.45}, "barrier_of_the_host's_own_atom_eV": {"r²SCAN": 0.56, "PBEsol": 0.56, "RPBE": 0.53}, "vacancy's_formation_energy_with_no_guest_eV": {"PBEsol": 4.45, "RPBE": 4.03}, "log10_of_the_hop's_rate_per_s": {"100 °C": {"r²SCAN": 11.3, "PBEsol": 10.5, "RPBE": 10.9, "spread": 0.8}, "400 °C": {"r²SCAN": 12.3, "PBEsol": 11.8, "RPBE": 12.1, "spread": 0.5}}, "in_r²SCAN": {"with_no_vacancy": {"distance_from_the_site_Å": 0.4, "neighbours": {"Ta": {"count": 10, "shortest_Å": 2.73, "mean_Å": 2.97}}, "charge_e": -0.95, "volume_Å³": 23.5, "moment_μB": 0.0}, "at_the_start": {"neighbours": {"Ta": {"count": 9, "shortest_Å": 2.72, "mean_Å": 3.02}}, "charge_e": -0.79, "volume_Å³": 25.9, "moment_μB": 0.0, "atoms_near": "Ta -1.67 0.92 -1.94; Ta 0.25 -2.68 0.56; N 2.39 0.62 1.35; Ta -1.86 -0.89 2.05; Ta 0.87 2.19 -1.80; Ta 1.19 -0.31 2.74; Ta -0.83 1.73 2.43; Ta -2.20 -2.17 -0.74; Ta 3.07 0.63 -0.58; Ta -3.34 0.57 0.00; N 0.01 3.18 1.25; N 1.39 -2.85 -1.55"}, "at_the_top": {"neighbours": {"Ta": {"count": 8, "shortest_Å": 2.73, "mean_Å": 2.98}}, "charge_e": -0.79, "volume_Å³": 26.1, "moment_μB": 0.0, "atoms_near": "Ta 0.15 -2.66 0.57; Ta -1.78 0.91 -1.86; N 2.33 0.65 1.41; Ta 0.76 2.20 -1.75; Ta -1.96 -0.81 2.01; Ta 1.11 -0.30 2.80; Ta 2.96 0.65 -0.56; Ta -0.86 1.77 2.46; Ta -2.34 -2.13 -0.76; N -0.05 3.19 1.24; N 1.28 -2.85 -1.56"}, "moving_most_across_the_top": "N, 5.3 Å from the guest", "at_the_end": {"neighbours": {"Ta": {"count": 10, "shortest_Å": 2.81, "mean_Å": 3.02}}, "charge_e": -0.9, "volume_Å³": 25.3, "moment_μB": 0.0}, "jump_Å": 2.58, "neighbours_left_behind": 6, "other_atoms_that_moved_over_1_Å": ["N 1.5"], "band": [[0.0, 0.0], [0.1, 0.04], [0.1, 0.16], [0.1, -0.07], [0.6, 0.01], [1.2, 0.05], [2.1, -0.61], [2.6, -0.94]], "moved_with_spin": false, "rise_in_the_cell's_pressure_from_start_to_top_GPa": 0.13, "estimated_change_at_a_relaxed_volume_eV": {"barrier": 0.0}}, "notes_on_the_results": {"doubts": ["The motion across the top is chiefly that of other atoms, so the barrier of the hopping atom's own step may differ.", "At the end, a host atom lies over 1 Å from its place in the hop of the host's own atom."]}}, {"hop": 4, "cell": 3, "between_sites_of": "Ta", "no_barrier": "The guest hardly rests at its start, as its path rises by under 0.05 eV, on the band or in the single points.", "no_binding": "The pair falls from its start with hardly any barrier, so that is no resting place.", "substitution_energy_eV": {"r²SCAN": 2.82, "PBEsol": 2.55, "RPBE": 2.68}, "barrier_of_the_host's_own_atom_eV": {"r²SCAN": 0.63, "PBEsol": 0.56, "RPBE": 0.64}, "vacancy's_formation_energy_with_no_guest_eV": {"PBEsol": 2.98, "RPBE": 2.57}, "in_r²SCAN": {"with_no_vacancy": {"distance_from_the_site_Å": 0.2, "neighbours": {"N": {"count": 2, "shortest_Å": 2.3, "mean_Å": 2.3}, "Ta": {"count": 10, "shortest_Å": 2.67, "mean_Å": 2.93}}, "charge_e": -0.55, "volume_Å³": 20.3, "moment_μB": 0.0}, "at_the_start": {"neighbours": {"N": {"count": 2, "shortest_Å": 2.27, "mean_Å": 2.28}, "Ta": {"count": 9, "shortest_Å": 2.64, "mean_Å": 2.95}}, "charge_e": -0.38, "volume_Å³": 22.6, "moment_μB": 0.0, "atoms_near": "N -1.16 -1.65 1.04; N 1.82 0.92 -1.07; Ta 1.39 2.12 0.74; Ta 1.53 -1.02 -2.01; Ta -2.76 -0.24 0.24; Ta -0.93 -0.02 2.63; Ta -1.48 0.46 -2.35; Ta -1.19 -2.39 -1.01; Ta -1.40 2.67 -0.25; Ta 0.67 -3.01 1.53; Ta 0.96 2.23 -2.46; N -2.73 0.93 2.02"}}}], "run_times": ["r²SCAN relaxations and elastic bands in our DFT code, for a hop into a vacancy, 7 runs (99 atoms): 20 to 53 s each on one H100.", "searches for lower electronic states, and single points in r²SCAN, PBEsol and RPBE, in our DFT code, 6 runs (99 to 100 atoms): 51 to 147 s each on one H200.", "a search for paths on the learned potential PET-MAD-S 1.6, 4 runs (99 atoms): 363 to 627 s each on 4 vCPUs (AMD EPYC, Intel Xeon).", "searches for lower electronic states, and single points in r²SCAN, PBEsol and RPBE, in our DFT code, 9 runs (99 to 100 atoms): 52 to 152 s each on one H100.", "r²SCAN relaxations in our DFT code, of a guest on the host's site, 4 runs (100 atoms): 326 to 538 s each on 8 vCPUs (AMD EPYC 9755).", "r²SCAN relaxations and elastic bands in our DFT code, for a hop into a vacancy (99 atoms): 36 s on one H200.", "r²SCAN relaxation of an element's crystal in our DFT code, 2 runs (1 to 2 atoms): 11 to 18 s each on 8 vCPUs (AMD EPYC).", "PBEsol relaxation of an element's crystal in our DFT code, 2 runs (1 to 2 atoms): 8 to 12 s each on 8 vCPUs (AMD EPYC).", "RPBE relaxation of an element's crystal in our DFT code, 2 runs (1 to 2 atoms): 9 to 16 s each on 8 vCPUs (AMD EPYC)."]}